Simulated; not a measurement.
{"formula": "RbAuThTe3", "space_group": "Cmcm", "property": "relaxed structure and formation energy", "method": {"name": "r²SCAN+rVV10", "program": "our DFT code"}, "notes": ["A learned potential took the relaxation's first steps, and DFT finished it. No distortion of lower symmetry was looked for, except any that an order of spins or orbitals brings, so the crystal may be unstable against one.", "The values with spin–orbit coupling rest on a further run, with no atom moved. All the others leave it out. In our tests on ThN and ThTe, the coupling raised the formation energy by 0.01 eV per atom in our DFT code, but by 0.06 and 0.03 in VASP.", "The hull is built from a list of measured and predicted phases of these elements, in the same method. Most of those were relaxed by a learned potential and then loosely by DFT, which in a few left the potential's cell as it was.", "In our tests the cohesive energies of 22 transition metals missed by 0.4 eV per atom on average, and a compound carries its elements' errors in proportion.", "In our tests the cohesive energies of Th to Cm missed by up to 1 eV per atom.", "A label such as Te1 counts that element's sites, in the structure's order.", "The formation energy is relative to bcc Rb, fcc Au, fcc Th and trigonal Te.", "Our list of phases has no other structure of this formula, so none was compared.", "Thorium has no stable isotope, so this crystal is radioactive.", "The gap in r²SCAN+rVV10 is typically 20 to 30% too narrow, by our tests."], "values": {"formation_energy_eV_per_atom": -1.16, "energy_above_hull_meV_per_atom": 0, "cohesive_energy_eV_per_atom": 4.24, "band_gap_eV": 1.31, "gap_is_direct": false, "least_direct_gap_eV": 1.32, "density_g_per_cm3": 7.23, "volume_Å3_per_atom": 34.35, "magnetic_order": "none", "formation_energy_with_spin_orbit_eV_per_atom": -1.153, "band_gap_with_spin_orbit_eV": 1.21, "least_direct_gap_with_spin_orbit_eV": 1.21, "dimensions_of_bonding": 3, "is_polar": false, "nearest_neighbours_Å": {"Au–Te": 2.77, "Th–Te": 3.12, "Rb–Te": 3.63}, "neighbours": {"Rb": "8 Te (2 at 3.63, 4 at 3.67 and 2 at 3.99 Å)", "Au": "4 Te (2 at 2.77 and 2 at 2.82 Å) and 4 Th at 3.69 Å [AuTe₄ tetrahedron]", "Th": "6 Te (2 at 3.12 and 4 at 3.15 Å) and 4 Au at 3.69 Å [ThTe₆ octahedron, angles 86 to 94°]", "Te1": "2 Au at 2.82 Å (105° apart), 2 Th at 3.12 Å and 2 Rb at 3.63 Å", "Te2": "1 Au at 2.77 Å, 2 Th at 3.15 Å and 3 Rb (2 at 3.67 and 1 at 3.99 Å)"}, "lowest_mixture_of_other_formulas": [{"formula": "RbTh2Te6", "space_group": "Immm", "share_of_atoms": 0.5, "formation_energy_eV_per_atom": -1.295, "structure_is_by_analogy": true}, {"formula": "Rb2ThTe3", "space_group": "C2/m", "share_of_atoms": 0.333, "formation_energy_eV_per_atom": -1.46, "structure_is_by_analogy": true}, {"formula": "Au", "share_of_atoms": 0.167}], "energy_above_that_mixture_meV_per_atom": -26}, "structure": {"cell": {"a": 4.467, "b": 15.977, "c": 11.553}, "sites": [["Rb", "4c", 0, 0.2473, 0.25], ["Au", "4c", 0, 0.5341, 0.25], ["Th", "4a", 0, 0, 0], ["Te", "4c", 0, 0.9263, 0.25], ["Te", "8f", 0, 0.3667, 0.5536]], "relaxed_in": "r²SCAN+rVV10", "before_relaxation": {"source": "a calculated one from the Open Quantum Materials Database", "space_group": "Cmcm", "cell": {"a": 4.505, "b": 16.482, "c": 11.642}, "sites": [["Rb", "4c", 0, 0.2461, 0.25], ["Au", "4c", 0, 0.5343, 0.25], ["Th", "4a", 0, 0, 0], ["Te", "4c", 0, 0.9281, 0.25], ["Te", "8f", 0, 0.37, 0.5519]]}}, "notes_on_the_results": {"notes": ["Through its 4 Te, Au shares edges with 4 Th, and corners with 2 Au (Au–Te–Au 105°). Through its 6 Te, Th shares edges with 4 Au and 2 Th, and corners with 2 Th (Th–Te–Th 136°). That count leaves out Rb.", "No moments survive from a start with parallel spins.", "The band gap is indirect, from Γ to the zone-boundary point k = (0, 1, 0). The least direct gap lies at Γ. Here k is in the reciprocal axes of the conventional cell."], "on_the_method": {"known_error": "On compounds with a large volume per atom in our tests, it missed measured formation enthalpies by 0.06 eV per atom and volumes by 1.7% on average. Its competing phases and elements may have used any of our builds. Put on one zero, their energies agreed within 0.13 meV per atom in nine of ten, but about one magnetic run in fifty ended in another state."}}, "run_times": {"relaxation_and_ground_state": ["The learned potential PET-MAD, first guess at the structure, which DFT may not use (12 atoms): 18 s on 4 vCPUs (AMD EPYC).", "Our DFT code, r²SCAN+rVV10 single point, 3 runs (12 atoms): from 27 s (24 k-points, spin-polarised) to 40 s (120 k-points) on 4 vCPUs (Intel Xeon), summing to 94 s.", "Our DFT code, r²SCAN+rVV10 relaxation (12 atoms, 24 k-points, 8 steps): 53 s on 4 vCPUs (Intel Xeon).", "Our DFT code, r²SCAN+rVV10 single point with band energies (12 atoms, 24 k-points, bands at 49 k-points): 12 s on 16 vCPUs (AMD EPYC).", "Our DFT code, r²SCAN+rVV10 single point with band energies (12 atoms, 24 k-points, bands at 8 k-points): 26 s on 4 vCPUs (Intel Xeon).", "Our DFT code, r²SCAN+rVV10+SOC single point with band energies (12 atoms, 20 k-points, bands at 8 k-points): 13 s on 16 vCPUs (AMD EPYC).", "Together these used 19 vCPU-minutes."]}}